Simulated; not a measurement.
{"material": "Cd(0001) on LaAlO₃(10−14) (rhombohedral perovskite structure)", "family": "metal films on oxides and halides", "design": {"metal": "Cd(0001)", "substrate": "LaAlO3(10-14)"}, "interface": "Cd(0001) on LaAlO₃(10−14) (rhombohedral perovskite structure)", "metal_structure": "hcp", "model": "A clean film on a clean face, at 0 K. It is strained to a common cell with at least six of its atoms to a layer, and never to a smaller one or a multiple of that, even where the two lattices match, so it usually meets the face at many different sites. The work of adhesion is the work to part them, or twice the metal's surface energy if that is less. The contact angle follows from it by the Young–Dupré equation.", "method": "r²SCAN+rVV10 with PAW at 450 eV, in the DFT code. The learned potential PET-MAD searched for the face's reconstruction and the film's placing, and DFT relaxed the lowest that it found, with the ceramic's lower half held and the film's outer layers rigid. There is no dipole correction. Each material's crystal and surface energy, and an insulator's band edges, were calculated once beforehand, and aren't among this design's timed runs.", "check_against_measurements": {"summary": "The work of adhesion was compared with published wetting, mostly read at second hand (Harding 1970, Ogino 1973, Li 1992, Gladkikh 2015, and others). Nearly all is of liquid drops, whose works were divided by 0.78, the median ratio of the liquids' measured tensions to the calculated surface energies. On 46 pairs, changes were 0.73 J/m² off, against 0.84 for predicting none, but changes of substrate alone were no better than predicting none, and Fe, Co and Ni on silica came out about 1 J/m² too low. So the least change is supported only for a change of metal. A single contact angle, fitted to all pairs, does better, at 0.60. Pairs that reacted in the laboratory were left out, though some are allowed here, such as Ti on MgO. The angle was not scored, and the height and the barrier are unchecked. Three pairs that were found later, on Y₂O₃ and BaTiO₃, were missed by 0.4 to 0.6 J/m², and leave those figures nearly as they are. Only 16 of the listed crystals were compared, so the rest are unchecked, as are films of Sb, Bi and compounds.", "properties": {"work of adhesion": {"bar": "missed, with an error in a change of 0.73 J/m² where at most 0.45 was allowed, and 73% of signs right where 80% were needed", "least_change_taken_as_resolved": "0.8 J/m²"}}, "failed": {"a work of adhesion's change between two substrates": "an error in a change of 0.68 J/m², against a bar of 0.45 and 0.60 for predicting no change"}}, "work_of_adhesion_J_per_m2": 0.62, "work_to_part_J_per_m2": 0.62, "work_to_part_before_sides_relax_J_per_m2": 0.7, "work_to_part_by_PET_MAD_J_per_m2": 0.39, "given_back_as_sides_relax_J_per_m2": {"film": 0.06, "ceramic": 0.02}, "contact_angle_degrees": 69, "metal_surface_energy_J_per_m2": 0.46, "ceramic_surface_energy_mean_of_both_faces_J_per_m2": 1.85, "first_layer_above_highest_ceramic_atom_angstrom": 2.61, "first_layer_to_nearest_ceramic_atom": {"Cd–O": {"least_angstrom": 2.41, "mean_angstrom": 3.19, "film_atoms": 11, "film_atoms_near_the_least": 4, "near_means_within_angstrom": 0.35}, "Cd–La": {"least_angstrom": 3.58, "mean_angstrom": 4.03, "film_atoms": 11, "film_atoms_near_the_least": 5, "near_means_within_angstrom": 0.35}, "Cd–Al": {"least_angstrom": 3.81, "mean_angstrom": 4.15, "film_atoms": 11, "film_atoms_near_the_least": 8, "near_means_within_angstrom": 0.35}}, "in_the_top_angstrom_of_a_cell_of_the_bare_face": "4 O and 2 La", "area_angstrom2": 81.0, "film_principal_strains": [0.0144, -0.0492], "angle_as_laid_between_film_shortest_in_plane_bond_and_face_shortest_repeat_degrees": 13.3, "k_mesh": [4, 3, 1], "electron_barrier_with_HSE06_edges_eV": 1.04, "ceramic_HSE06_gap_on_its_mesh_eV": 5.29, "barrier_range_over_the_middle_atoms_eV": 0.22, "barrier_definition": "The bulk's HSE06 conduction edge, lined up on the electrostatic potential at the slab's middle atoms, less the slab's r²SCAN+rVV10 Fermi level. The range is the span of those atoms' line-ups. That span is between single sites of a thin, relaxed slab, and isn't the mean's error. In 173 test designs the innermost atoms alone moved the mean by at most about 0.25 eV.", "bulk_HSE06_and_r2SCAN_edges_seconds_on_16_CPUs": 36, "crystals": ["LaAlO₃ is indexed in R-3c, with a = 5.353 Å, c = 13.077 Å, as DFT relaxed it. It started from the Crystallography Open Database's entry 1521190, which PET-MAD relaxed first."], "structure_relaxed_by_PET_MAD": {"cell_angstrom": [[-6.174, -4.37, 0.0], [6.185, -8.739, 0.0], [0.0, 0.0, 32.52]], "elements": ["O", "O", "O", "O", "La", "La", "Al", "Al", "Al", "Al", "La", "La", "O", "O", "O", "O", "O", "O", "O", "O", "O", "O", "O", "O", "La", "La", "La", "La", "Al", "Al", "Al", "Al", "O", "O", "O", "O", "O", "O", "O", "O", "O", "O", "O", "O", "La", "La", "La", "La", "Al", "Al", "Al", "Al", "O", "O", "O", "O", "O", "O", "O", "O", "O", "O", "O", "O", "La", "La", "Al", "Al", "La", "La", "Al", "Al", "O", "O", "O", "O", "O", "O", "O", "O", "Cd", "Cd", "Cd", "Cd", "Cd", "Cd", "Cd", "Cd", "Cd", "Cd", "Cd", "Cd", "Cd", "Cd", "Cd", "Cd", "Cd", "Cd", "Cd", "Cd", "Cd", "Cd", "Cd", "Cd", "Cd", "Cd", "Cd", "Cd", "Cd", "Cd", "Cd", "Cd", "Cd", "Cd", "Cd", "Cd", "Cd", "Cd", "Cd", "Cd", "Cd", "Cd", "Cd", "Cd"], "positions_angstrom": [[-2.1, -3.542, 5.5], [0.993, -7.912, 5.5], [-4.033, -7.357, 5.5], [-0.94, -11.727, 5.5], [-3.088, -5.456, 6.442], [0.005, -9.826, 6.442], [-3.198, -8.553, 6.59], [-0.106, -12.923, 6.59], [0.142, -6.727, 6.59], [-2.95, -2.358, 6.59], [0.008, -3.283, 6.442], [3.1, -7.653, 6.442], [-4.602, -3.309, 6.476], [-1.509, -7.679, 6.476], [1.528, -5.425, 6.476], [4.621, -9.794, 6.476], [-0.852, -5.405, 7.612], [2.24, -9.774, 7.612], [0.799, -1.192, 7.612], [3.892, -5.561, 7.612], [-2.338, -3.126, 8.087], [0.755, -7.495, 8.087], [-3.719, -7.72, 8.087], [-0.627, -12.09, 8.087], [1.563, -5.452, 9.212], [4.655, -9.821, 9.212], [-1.523, -7.638, 9.212], [-4.616, -3.268, 9.212], [-1.523, -4.365, 9.183], [1.569, -8.734, 9.183], [-4.617, -6.54, 9.183], [-1.524, -10.909, 9.183], [0.078, -3.355, 9.175], [3.17, -7.725, 9.175], [-3.133, -5.365, 9.175], [-0.04, -9.735, 9.175], [0.663, -1.079, 10.459], [3.755, -5.448, 10.459], [-0.791, -5.57, 10.459], [2.301, -9.94, 10.459], [-2.165, -3.263, 10.608], [0.928, -7.633, 10.608], [-3.792, -7.511, 10.608], [-0.699, -11.88, 10.608], [-3.055, -5.444, 11.824], [0.027, -9.809, 11.822], [0.026, -3.256, 11.824], [3.121, -7.631, 11.823], [-3.052, -8.721, 11.878], [0.034, -13.095, 11.872], [0.023, -6.54, 11.879], [-3.064, -2.166, 11.872], [-4.543, -3.348, 11.902], [-1.452, -7.717, 11.912], [1.513, -5.358, 11.913], [4.606, -9.729, 11.915], [-0.862, -5.376, 13.013], [2.219, -9.749, 13.002], [0.835, -1.208, 13.003], [3.914, -5.583, 13.008], [-3.706, -7.685, 13.48], [-0.631, -12.06, 13.464], [-2.307, -3.138, 13.462], [0.77, -7.514, 13.475], [1.581, -5.424, 14.57], [4.673, -9.795, 14.611], [-1.407, -4.487, 14.474], [1.677, -8.87, 14.472], [-1.491, -7.628, 14.654], [-4.584, -3.261, 14.562], [-4.698, -6.383, 14.474], [-1.613, -10.768, 14.471], [0.067, -3.282, 14.572], [3.16, -7.683, 14.571], [-3.073, -5.398, 14.597], [0.003, -9.766, 14.593], [-5.555, -5.192, 15.587], [-2.473, -9.617, 15.606], [-0.57, -5.658, 15.609], [2.509, -10.08, 15.582], [-2.036, -12.797, 18.63], [-0.325, -10.458, 18.469], [-4.86, -12.312, 18.349], [-0.995, -15.605, 18.55], [0.714, -13.262, 17.839], [-3.737, -15.081, 17.841], [0.103, -18.389, 17.842], [1.85, -16.047, 18.315], [-2.7, -17.943, 18.458], [3.078, -18.731, 17.854], [4.673, -16.382, 18.728], [-2.176, -14.517, 21.459], [-0.498, -12.125, 21.367], [-4.973, -14.124, 21.205], [-1.054, -17.306, 21.225], [0.63, -14.889, 21.1], [2.302, -12.51, 21.312], [0.068, -20.059, 21.346], [1.75, -17.693, 21.324], [3.411, -15.301, 21.428], [-3.324, -11.718, 21.26], [4.559, -18.103, 21.369], [-1.985, -12.731, 24.234], [-0.302, -10.348, 24.234], [-4.794, -12.334, 24.234], [-0.86, -15.512, 24.234], [0.823, -13.128, 24.234], [-3.668, -15.114, 24.234], [0.266, -18.292, 24.234], [1.949, -15.909, 24.234], [-2.542, -17.895, 24.234], [3.074, -18.689, 24.234], [4.757, -16.306, 24.234], [-2.171, -14.452, 27.02], [-0.488, -12.069, 27.02], [-4.979, -14.055, 27.02], [-1.045, -17.233, 27.02], [0.637, -14.849, 27.02], [2.32, -12.466, 27.02], [0.08, -20.013, 27.02], [1.763, -17.63, 27.02], [3.446, -15.247, 27.02], [-3.296, -11.672, 27.02], [4.571, -18.027, 27.02]]}, "structure_relaxed_by_DFT": {"cell_angstrom": [[-6.174, -4.37, 0.0], [6.185, -8.739, 0.0], [0.0, 0.0, 32.52]], "elements": ["O", "O", "O", "O", "La", "La", "Al", "Al", "Al", "Al", "La", "La", "O", "O", "O", "O", "O", "O", "O", "O", "O", "O", "O", "O", "La", "La", "La", "La", "Al", "Al", "Al", "Al", "O", "O", "O", "O", "O", "O", "O", "O", "O", "O", "O", "O", "La", "La", "La", "La", "Al", "Al", "Al", "Al", "O", "O", "O", "O", "O", "O", "O", "O", "O", "O", "O", "O", "La", "La", "Al", "Al", "La", "La", "Al", "Al", "O", "O", "O", "O", "O", "O", "O", "O", "Cd", "Cd", "Cd", "Cd", "Cd", "Cd", "Cd", "Cd", "Cd", "Cd", "Cd", "Cd", "Cd", "Cd", "Cd", "Cd", "Cd", "Cd", "Cd", "Cd", "Cd", "Cd", "Cd", "Cd", "Cd", "Cd", "Cd", "Cd", "Cd", "Cd", "Cd", "Cd", "Cd", "Cd", "Cd", "Cd", "Cd", "Cd", "Cd", "Cd", "Cd", "Cd", "Cd", "Cd"], "positions_angstrom": [[-2.1, -3.542, 5.5], [0.993, -7.912, 5.5], [-4.033, -7.357, 5.5], [-0.94, -11.727, 5.5], [-3.088, -5.456, 6.442], [0.005, -9.826, 6.442], [-3.198, -8.553, 6.59], [-0.106, -12.923, 6.59], [0.142, -6.727, 6.59], [-2.95, -2.358, 6.59], [0.008, -3.283, 6.442], [3.1, -7.653, 6.442], [-4.602, -3.309, 6.476], [-1.509, -7.679, 6.476], [1.528, -5.425, 6.476], [4.621, -9.794, 6.476], [-0.852, -5.405, 7.612], [2.24, -9.774, 7.612], [0.799, -1.192, 7.612], [3.892, -5.561, 7.612], [-2.338, -3.126, 8.087], [0.755, -7.495, 8.087], [-3.719, -7.72, 8.087], [-0.627, -12.09, 8.087], [1.563, -5.452, 9.212], [4.655, -9.821, 9.212], [-1.523, -7.638, 9.212], [-4.616, -3.268, 9.212], [-1.523, -4.365, 9.183], [1.569, -8.734, 9.183], [-4.617, -6.54, 9.183], [-1.524, -10.909, 9.183], [0.078, -3.355, 9.175], [3.17, -7.725, 9.175], [-3.133, -5.365, 9.175], [-0.04, -9.735, 9.175], [0.663, -1.079, 10.459], [3.755, -5.448, 10.459], [-0.791, -5.57, 10.459], [2.301, -9.94, 10.459], [-2.165, -3.263, 10.608], [0.928, -7.633, 10.608], [-3.792, -7.511, 10.608], [-0.699, -11.88, 10.608], [-3.055, -5.449, 11.85], [0.026, -9.808, 11.848], [0.026, -3.255, 11.848], [3.123, -7.635, 11.848], [-3.053, -8.719, 11.887], [0.035, -13.092, 11.883], [0.026, -6.54, 11.888], [-3.062, -2.166, 11.882], [-4.541, -3.348, 11.889], [-1.451, -7.716, 11.892], [1.512, -5.354, 11.896], [4.606, -9.726, 11.894], [-0.862, -5.358, 12.992], [2.217, -9.733, 12.985], [0.846, -1.215, 12.987], [3.926, -5.592, 12.988], [-3.704, -7.689, 13.474], [-0.628, -12.062, 13.456], [-2.309, -3.13, 13.46], [0.77, -7.506, 13.471], [1.581, -5.426, 14.596], [4.675, -9.798, 14.655], [-1.404, -4.49, 14.464], [1.682, -8.873, 14.466], [-1.495, -7.625, 14.693], [-4.587, -3.259, 14.59], [-4.699, -6.378, 14.47], [-1.614, -10.762, 14.462], [0.064, -3.274, 14.548], [3.159, -7.678, 14.547], [-3.069, -5.398, 14.563], [0.006, -9.765, 14.563], [-5.545, -5.19, 15.568], [-2.469, -9.61, 15.579], [-0.567, -5.653, 15.585], [2.509, -10.073, 15.564], [-2.026, -12.756, 18.434], [-0.32, -10.398, 18.344], [-4.838, -12.312, 18.295], [-0.939, -15.569, 18.406], [0.753, -13.221, 17.884], [-3.717, -15.086, 17.881], [0.156, -18.348, 17.872], [1.882, -15.993, 18.246], [-2.645, -17.927, 18.339], [3.073, -18.713, 17.871], [4.697, -16.353, 18.552], [-2.184, -14.508, 21.169], [-0.49, -12.126, 21.115], [-4.981, -14.114, 21.068], [-1.048, -17.293, 21.055], [0.633, -14.888, 21.04], [2.306, -12.504, 21.13], [0.083, -20.045, 21.117], [1.754, -17.683, 21.11], [3.426, -15.291, 21.173], [-3.31, -11.715, 21.099], [4.557, -18.088, 21.153], [-2.005, -12.751, 23.873], [-0.322, -10.368, 23.873], [-4.813, -12.354, 23.873], [-0.879, -15.532, 23.873], [0.804, -13.148, 23.873], [-3.688, -15.135, 23.873], [0.246, -18.312, 23.873], [1.929, -15.929, 23.873], [-2.562, -17.915, 23.873], [3.055, -18.71, 23.873], [4.737, -16.326, 23.873], [-2.191, -14.472, 26.658], [-0.508, -12.089, 26.658], [-4.999, -14.075, 26.658], [-1.065, -17.253, 26.658], [0.618, -14.87, 26.658], [2.301, -12.486, 26.658], [0.061, -20.034, 26.658], [1.743, -17.65, 26.658], [3.426, -15.267, 26.658], [-3.316, -11.692, 26.658], [4.552, -18.048, 26.658]]}, "run_times": ["search of a film's placings with PET-MAD (124 atoms): 114 s on 16 vCPUs (AMD EPYC).", "r²SCAN+rVV10 relaxation of a slab, 5 runs (44 to 124 atoms): 55 to 561 s each on 16 vCPUs (AMD EPYC, Intel Xeon).", "r²SCAN+rVV10 levels of a slab (124 atoms): 212 s on 16 vCPUs (Intel Xeon)."]}